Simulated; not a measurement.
{"formula": "Cs2VCl6", "space_group": "I4/mmm", "property": "effective masses", "method": {"name": "r²SCAN+U+rVV10 without spin–orbit coupling or phonons, as the bare bands' conductivity masses, averaged over each edge's carriers at 300 K", "program": "The DFT code and BoltzTraP2 26.3.1"}, "notes": ["A carrier's mass is the harmonic mean over directions.", "The distance to the next band is the least at one k-point, among the states within 0.1 eV of the edge.", "The masses are averaged over magnetic domains.", "A density-of-states mass is that of one band with both spins which would hold as many carriers.", "The moments are held in their order, which a real crystal may have lost at 300 K. Another order, even of nearly the same energy, can halve or double a heavy mass.", "These masses can depend strongly on the U, and with the same U two codes differed by a quarter in one of our tests. Real carriers in such a crystal may hop as small polarons, which are left out.", "Coordinates of k are in the reciprocal axes of the conventional cell.", "The remaining notes are on the crystal's structure and ground state.", "In our tests on five chlorides and bromides, the gap in r²SCAN with a U was up to 1.5 eV too narrow.", "r²SCAN+U+rVV10 can choose the wrong magnetic order, or give one to a crystal that really has none.", "A U can give moments to a compound with one d electron that really has none, as it does the metal SrVO₃, and VO₂, whose ions really pair."], "caution": "Some of these results are doubtful; see the notes after them.", "values": {"electron_mass_mₑ": 3.2, "electron_masses_by_direction_mₑ": {"in the ab plane": 2.5, "along c": 6.7}, "electron_density_of_states_mass_mₑ": 1.9, "effective_density_of_conduction_states_at_300_K_per_cm3": 6.4e+19, "conduction_bottom_at": "zone-boundary point k = (0, 0, 1)", "distance_to_the_next_conduction_band_of_its_spin_eV": 0.14, "distance_to_the_conduction_bottom_of_the_other_spin_eV": 0.82, "hole_mass_mₑ": 5.7, "hole_masses_by_direction_mₑ": {"in the ab plane": 5.2, "along c": 7.1}, "hole_density_of_states_mass_mₑ": 3.4, "effective_density_of_valence_states_at_300_K_per_cm3": 1.6e+20, "valence_top_at": "zone-boundary point k = (0, 0, 1)", "distance_to_the_next_valence_band_of_its_spin_eV": 0.37, "distance_to_the_valence_top_of_the_other_spin_eV": 0.4}, "structure": {"cell": {"a": 7.104, "c": 10.243}, "sites": [["Cs", "4d", 0, 0.5, 0.25], ["V", "2a", 0, 0, 0], ["Cl", "4e", 0, 0, 0.2285], ["Cl", "8h", 0.2304, 0.2304, 0]], "relaxed_in": "r²SCAN+U+rVV10 (U = 1 eV on V)", "starting_structure": "a calculated one from the Open Quantum Materials Database"}, "ground_state": {"method": "r²SCAN+U+rVV10", "program": "dft", "energy_above_hull_meV_per_atom": 0, "magnetic_order": "ferromagnetic", "kind_of_order_is_decided_in_this_method": false}, "notes_on_the_results": {"notes": ["The gap of these bands, 1.01 eV, is well under HSE06's, 2.41, but HSE06 can overstate the gaps of such compounds, so either may be the nearer.", "The remaining notes are on the crystal's structure and ground state.", "The magnetic order is undecided, since the lowest states are too close to rank with confidence. The spins lie 7.1 Å or more apart and hardly couple, so they would be paramagnetic at all but the lowest temperatures.", "The gap depends on the order: in r²SCAN+U+rVV10 and on the same k-points, another state, with opposed spins and no net moment, has a gap that is 0.22 eV wider."], "on_the_method": {"known_error": "We have no test on magnets or on bands as narrow as its electrons' and holes', whose masses depend strongly on the functional and the U, and whose real carriers often hop as small polarons."}}, "run_times": {"this_property": ["r²SCAN+U+rVV10 single point with band energies, 5 runs (9 atoms, 144 k-points, spin-polarised): from 14 s to 32 s (both of those: bands at 320 k-points) on 16 vCPUs, summing to 1.7 min.", "BoltzTraP2, band interpolation and Boltzmann transport (9 atoms, 9 bands, 176 irreducible k-points): 7 s on 4 vCPUs (AMD EPYC).", "Together these used 28 vCPU-minutes."]}}